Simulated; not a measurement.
{"formula": "Sc4AlC2Bi", "space_group": "P-6m2", "property": "electric field gradients and quadrupole couplings", "method": {"name": "r²SCAN", "program": "dft", "known_error": "In our tests on 74 crystals, 83 quadrupole couplings of various elements lay typically 10% from the measured ones, and within 25% four times in five, though small ones can be far off."}, "notes": ["The gradients are for atoms at rest. Vzz is the tensor's principal value of largest size. A coupling is the size of eQVzz/h, for the isotope's tabulated quadrupole moment Q (Stone, IAEA, INDC(NDS)-0833, 2021, and for Bi arXiv:2503.19488). A site's number counts its element's sites in the structure's order. The gradients are calculated with harder PAW data than usual, which can change the gradients at elements other than Bi by about a tenth.", "Spin–orbit coupling is left out, which can move the gradients at and beside Bi. In our tests it moved some heavy elements' by next to nothing, and Bi's in Bi₂Se₃ by over half."], "caution": "Some of these results are doubtful; see the notes after them.", "values": {"sites": {"Sc1": {"Vzz_1e21_V_per_m2": 2.56, "asymmetry": 0.0, "isotope": "45Sc", "quadrupole_coupling_size_MHz": 13.6, "highest_NQR_line_MHz": 2.91}, "Sc2": {"Vzz_1e21_V_per_m2": 0.33, "asymmetry": 0.0, "isotope": "45Sc", "quadrupole_coupling_size_MHz": 1.78, "highest_NQR_line_MHz": 0.381}, "Al": {"Vzz_1e21_V_per_m2": -6.11, "asymmetry": 0.0, "isotope": "27Al", "quadrupole_coupling_size_MHz": 21.6, "highest_NQR_line_MHz": 6.49}, "C": {"Vzz_1e21_V_per_m2": 0.55, "asymmetry": 0.0}, "Bi": {"Vzz_1e21_V_per_m2": -81.2, "asymmetry": 0.0, "Vzz_axis": "along c", "isotope": "209Bi", "quadrupole_coupling_size_MHz": 829, "highest_NQR_line_MHz": 138}}}, "structure": {"cell": {"a": 3.382, "c": 14.751}, "sites": [["Sc", "2g", 0, 0, 0.3279], ["Sc", "2h", "1/3", "2/3", 0.1638], ["Al", "1a", 0, 0, 0], ["C", "2i", "2/3", "1/3", 0.2511], ["Bi", "1d", "1/3", "2/3", 0.5]], "relaxed_in": "r²SCAN", "starting_structure": "a calculated one from the Open Quantum Materials Database"}, "ground_state": {"method": "r²SCAN", "program": "dft", "energy_above_hull_meV_per_atom": 78, "magnetic_order": "none"}, "notes_on_the_results": {"notes": ["By Löwdin's projections, Bi's p orbital along the axis of Vzz holds 1.47 electrons, and the two across it 1.07 each on average. These counts move charge from anions to cations, so they compare only between sites with like neighbours, and to about 0.03 electron. In our tests such counts followed large changes of a gradient, but not always those of about 10%.", "At Sc1, Sc2, Al and C, a coarser mesh of k-points may change the gradient by up to a quarter, or by 0.04 × 10²¹ V/m² where it is small."]}, "run_times": {"this_property": ["r²SCAN single point with electric field gradients (8 atoms, 3,456 k-points, 800 eV cutoff): 17 s on 16 vCPUs (AMD EPYC).", "r²SCAN single point with electric field gradients (8 atoms, 1,805 k-points, 800 eV cutoff): 66 s on 4 vCPUs (Intel Xeon).", "r²SCAN single point (8 atoms, 900 k-points): 13 s on 4 vCPUs (AMD EPYC).", "Together these used 9.8 vCPU-minutes."]}}